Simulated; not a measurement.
{"formula": "IrAsS", "space_group": "Pca2_1", "property": "orbital make-up of the electronic states", "method": {"name": "r²SCAN, with Löwdin's projections of the states", "program": "our DFT code", "known_error": "In our tests on 61 crystals, our DFT code and VASP agreed within 0.05 eV on a centre and 1 point on a share nine times in ten, but another choice of orbitals often changes a share by 10 to 60% of itself, and typically moves a centre by 0.1 eV, or by 0.3 for an early metal's d and 0.7 for a metal's p."}, "notes": ["Our DFT code projects the states on free atoms' orbitals, made orthogonal by Löwdin's method, and our own script averages over energy, so counts and shares are approximate.", "A shell's centre is the mean energy of the middle 80% of its filled states, over all its element's atoms, and its marks are the means around their 10% and 90% points. Its count includes its share of the bonds, so a formally empty shell has one too.", "Energies are from the valence-band top, and states are counted down to −12 eV, or −17 for As 4s, As 4p and S 3p. A shell may have gaps between its marks, so its centre is a mean and needn't be a level. Weight in a distant band can pull a mark far out, and the centre too.", "The shares of the highest filled and the lowest empty state are means over any states that are degenerate with them. Those within 0.3 eV can differ, since a flatter band nearby can outweigh that state.", "The rest of the states lies in shells that aren't named, such as most elements' outer s, or in no orbital, as between the atoms. Most metals' empty p shells aren't projected on, so their neighbours' counts and shares take in part of that weight.", "These states are calculated without spin–orbit coupling, which would split Ir 5d.", "The remaining notes are on the crystal's structure and ground state.", "The gap in r²SCAN is typically 20 to 30% too narrow, by our tests."], "values": {"filled_shells": {"Ir 5d": {"electrons_per_atom": 7.9, "centre_eV": -2.43, "lower_mark_eV": -5.6, "upper_mark_eV": -0.7}, "As 4s": {"electrons_per_atom": 1.6, "centre_eV": -10.73, "lower_mark_eV": -13.9, "upper_mark_eV": -5.6}, "As 4p": {"electrons_per_atom": 3.3, "centre_eV": -3.56, "lower_mark_eV": -7.9, "upper_mark_eV": -0.7}, "S 3p": {"electrons_per_atom": 4.4, "centre_eV": -4.18, "lower_mark_eV": -7.0, "upper_mark_eV": -0.8}}, "shares_within_0.3_eV_of_the_valence_band_top_percent": {"Ir 5d": 36, "S 3p": 31, "As 4p": 28, "the rest": 5}, "shares_within_0.3_eV_of_the_conduction_band_bottom_percent": {"S 3p": 34, "As 4p": 25, "Ir 5d": 22, "As 4s": 7, "the rest": 11}, "shares_of_the_highest_filled_state_percent": {"S 3p": 38, "As 4p": 34, "Ir 5d": 22, "the rest": 5}, "shares_of_the_lowest_empty_state_percent": {"S 3p": 40, "As 4p": 30, "Ir 5d": 12, "As 4s": 6, "the rest": 11}}, "structure": {"cell": {"a": 5.811, "b": 5.815, "c": 5.807}, "sites": [["Ir", "4a", 0.0015, 0.2459, 0], ["As", "4a", 0.1167, 0.6336, 0.1162], ["S", "4a", 0.1129, 0.1355, 0.3871]], "relaxed_in": "r²SCAN", "starting_structure": "a calculated one from the Open Quantum Materials Database"}, "ground_state": {"method": "r²SCAN", "program": "our DFT code", "energy_above_hull_meV_per_atom": 0, "magnetic_order": "none"}, "run_times": {"this_property": ["Our DFT code, r²SCAN single point with density of states (12 atoms, 5×5×5 k-mesh, 10×10×10 k-mesh for the density of states): 35 s on 16 vCPUs (AMD EPYC)."]}}